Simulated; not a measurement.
{"formula": "V4GaAsN2", "space_group": "P-6m2", "property": "magnetic ground state among collinear orders", "method": {"name": "r²SCAN", "program": "dft", "known_error": "On metals of V to Ni other than oxides and halides in our tests, it told rightly whether a magnet has a net moment or is an antiferromagnet in 82 of 96, made strong magnets' net moments 14% too large on average, and gave moments to 13 of 22 that have no magnetic order. Its competing phases and elements may have used any of our builds. Put on one zero, their energies agreed within 0.13 meV per atom in nine of ten, but about one magnetic run in fifty ended in another state."}, "notes": ["The moments are spins alone, and a site's is that within a sphere whose radius is about 0.4 of its atom's shortest bond.", "A label such as V1 counts that element's sites, in the structure's order.", "Moments that are too large can reverse the polarisation's sign, as they do in iron.", "In our tests r²SCAN made most magnetic metals' net moments too large, a few by over half. A weak moment can be several times too large, and even a large one may not be real."], "caution": "Some of these results are doubtful; see the notes after them.", "structure": {"cell": {"a": 3.015, "c": 12.026}, "sites": [["V", "2g", 0, 0, 0.3448], ["V", "2h", "1/3", "2/3", 0.1733], ["Ga", "1a", 0, 0, 0], ["As", "1d", "1/3", "2/3", 0.5], ["N", "2i", "2/3", "1/3", 0.2576]], "relaxed_in": "r²SCAN", "starting_structure": "a calculated one from the Open Quantum Materials Database"}, "values": {"magnetic_order": "ferrimagnetic", "kind_of_order_is_decided_in_this_method": false, "net_moment_μB_per_formula_unit": 0.41, "magnetisation_T": 0.05, "site_moments_μB": {"V1": -0.71, "V2": 0.84, "Ga": -0.03, "As": 0.08}, "spin_polarisation_at_fermi_level_percent": -7, "list_of_orders": [{"order": "the ground state's order (spins opposed in all of the V1–V2 pairs at 2.70 Å, none of the V1–V1 pairs at 3.75 Å, all of the V1–V2 pairs at 4.04 Å and none of the V2–V2 pairs at 4.16 Å)", "energy_meV_per_magnetic_atom": 0}, {"order": "spins opposed in all of the V1–V2 pairs at 2.70 Å, none of the V1–V1 pairs at 3.75 Å, all of the V1–V2 pairs at 4.04 Å and all of the V2–V2 pairs at 4.16 Å", "energy_meV_per_magnetic_atom": 3.7}, {"order": "spins opposed in all of the V1–V2 pairs at 2.70 Å, all of the V1–V1 pairs at 3.75 Å, all of the V1–V2 pairs at 4.04 Å and all of the V2–V2 pairs at 4.16 Å (0.4 to 0.9 μB on V)", "energy_meV_per_magnetic_atom": 11.9}]}, "ground_state": {"method": "r²SCAN", "program": "dft", "energy_above_hull_meV_per_atom": 95}, "notes_on_the_results": {"notes": ["By their coarse meshes of k-points, the list's energies can be several meV off.", "The polarisation is averaged over about 0.1 eV, and is negative since it favours the minority spin.", "The magnetic order is undecided, since the lowest states are too close to rank with confidence. One of them has opposed spins and no net moment, and the values are for another. Spins are opposed in all of the V1–V2 pairs at 2.70 Å and in none of the V1–V1 pairs at 3.01 Å. The pairs that N bridges at over 140° are V–N–V at 4.05 Å (179°), all opposed.", "This is the lowest state found from 17 collinear starts. The list's distances and energies, per V, are from rougher runs with fewer k-points, on the structure relaxed from parallel spins. Some spins of a parallel start turned over by themselves, so there is no relaxed parallel state to compare with. The list leaves out further states, from +13.4 up."]}}